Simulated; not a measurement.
{"formula": "GaAl7N8", "space_group": "Cm", "property": "surface energy and band edges", "of": {"face": "(2 0 -1)", "terminations": ["4 N, with 4 Al at 0.59 Å beneath it as cut", "GaAl3, with 4 N at 0.61 Å beneath it as cut"]}, "method": {"name": "r²SCAN on a slab", "program": "dft"}, "notes": ["The cut breaks 8.9 Al–N (1.90 to 1.91 Å) and 3.0 Ga–N (1.95 Å) bonds per nm², for the two new faces together.", "The slab's two sides differ, so its energy and stress are their means, and any pair of numbers is in the order of the terminations.", "The slab is bare and stoichiometric. A learned potential (PET-OMat) chose its cut.", "The remaining notes are on the crystal's structure and ground state.", "The gap in r²SCAN is typically 20 to 30% too narrow, by our tests."], "caution": "Some of these results are doubtful; see the notes after them.", "structure": {"cell": {"a": 10.018, "b": 6.231, "c": 7.364, "beta": 132.88}, "sites": [["Ga", "2a", 0, 0, 0], ["Al", "2a", 0.0854, 0, 0.6667], ["Al", "2a", 0.5012, 0, 0.0005], ["Al", "2a", 0.5827, 0, 0.666], ["Al", "4b", 0.2511, 0.2502, 0.5007], ["Al", "4b", 0.3348, 0.2494, 0.1681], ["N", "2a", 0.3109, 0, 0.0007], ["N", "2a", 0.3929, 0, 0.6667], ["N", "2a", 0.8053, 0, 1], ["N", "2a", 0.8928, 0, 0.6602], ["N", "4b", 0.0613, 0.2506, 0.5007], ["N", "4b", 0.1471, 0.2547, 0.1709]], "relaxed_in": "r²SCAN", "starting_structure": "an ordered model of a disordered alloy, made by putting other elements into a structure from the Materials Project or the Crystallography Open Database and relaxing it with the learned potential PET-OMat", "slab": {"atoms": 64, "thickness_A": 20.0, "surface_cell": {"a": 6.23, "b": 6.23, "gamma": 120.0}}}, "values": {"mean_surface_energy_J_per_m2": null, "ionisation_energy_eV": null, "electron_affinity_eV": null}, "ground_state": {"method": "r²SCAN", "program": "dft", "energy_above_hull_meV_per_atom": 3, "magnetic_order": "none"}, "notes_on_the_results": {"notes": ["As cut, the slab has an electric field inside, from a polar cut or from charge that passes between its sides, and it wasn't relaxed. Another termination of this face needn't have one. Such a field tilts a slab's levels, and makes its energy depend on its thickness. So its figures are unreliable, and none is given as a value."], "on_the_method": {"known_error": "None applies, since it gives no value."}}, "run_times": {"this_property": ["The learned potential PET-OMat, first guess at the structure, which DFT may not use (16 atoms): 10 s on 4 vCPUs (AMD EPYC).", "The learned potential PET-OMat, screening and relaxations of candidate slabs, 4 runs (at most 128 atoms): from 45 s (1 face) to 7.1 min (14 faces) on 16 vCPUs, summing to 12 min.", "r²SCAN single point, 15 runs: from 11 s (64 atoms, 4 k-points, cell with vacuum) to 3.3 min (80 atoms, 90 k-points, cell with vacuum) on 16 vCPUs (AMD EPYC), summing to 13 min.", "r²SCAN single point, 6 runs: from 11 s (32 atoms, 9 k-points, cell with vacuum) to 34 s (16 atoms, 80 k-points) on 4 vCPUs, summing to 1.8 min.", "r²SCAN relaxation in a fixed cell (32 atoms, 9 k-points, cell with vacuum, 4 steps): 27 s on 4 vCPUs (Intel Xeon 6975P-C).", "r²SCAN relaxation in a fixed cell, 6 runs (cell with vacuum): from 16 s (48 atoms, 9 k-points, 5 steps) to 1.7 min (80 atoms, 42 k-points, 5 steps) on 16 vCPUs (AMD EPYC), summing to 4.0 min.", "r²SCAN single point with band energies, 2 runs (cell with vacuum): 28 s (48 atoms, 16 k-points, bands at 24 k-points) and 57 s (96 atoms, 8 k-points, bands at 17 k-points) on 16 vCPUs (AMD EPYC).", "r²SCAN single point with band energies, 2 runs (16 atoms, bands at 1 k-point): 5 s (45 k-points) and 6 s (32 k-points) on 4 vCPUs (AMD EPYC).", "HSE06 single point (16 atoms, 32 k-points): 20 s on 16 vCPUs (AMD EPYC).", "HSE06 single point, 3 runs (cell with vacuum): from 91 s (32 atoms, 9 k-points) to 20 min (48 atoms, 16 k-points) on 16 vCPUs (AMD EPYC), summing to 33 min.", "Together these used 17 vCPU-hours.", "These runs were for 4 cuts of its faces together."]}}